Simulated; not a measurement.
{"formula": "MnAsS", "space_group": "Pmn2_1", "property": "surface energy and work function", "of": {"face": "(0 1 0)", "termination": "S, with Mn at 1.52 Å beneath it as cut"}, "method": {"name": "r²SCAN on a slab", "program": "dft", "known_error": "In our r²SCAN tests on four faces of Fe and Ni, work functions were 0.25 to 1.0 eV too low, and Fe's mean surface energy matched measurement; other magnets' are untested."}, "notes": ["The slab was started in the crystal's magnetic order, and no other was tried at the face.", "The surface stress is rough: in our test on one face of a metal, it went from 0.8 to 1.9 N/m with the mesh and the thickness.", "The moments are sizes, for each element's outermost atoms, however deep those lie. Each is within a sphere whose radius is about 0.4 of its atom's shortest bond, so a change in that bond at the face changes the value by that alone.", "The cut isn't flat, but goes round some atoms.", "The cut breaks 8.9 As–S (2.30 Å) and 8.9 Mn–S (2.47 Å) bonds per nm², for the two new faces together.", "The slab is bare and stoichiometric. A learned potential (PET-OMat) chose its cut and starting positions, from which r²SCAN relaxed it. A reconstruction may have been missed, and no other thickness was tried.", "The remaining notes are on the crystal's structure and ground state.", "r²SCAN can give a metal moments that are too large, or that the real one lacks, and can choose the wrong order.", "r²SCAN's large moments on Mn made several metals' volumes over 5% too large in our tests."], "caution": "Some of these results are doubtful; see the notes after them.", "values": {"surface_energy_J_per_m2": 0.9, "work_function_eV": 5.63, "tensile_surface_stress_averaged_over_directions_N_per_m": 0.8, "outer_atoms_move_out_from_slab_middle_A": {"S": -0.63}, "moment_within_spheres_of_topmost_atoms_μB": {"Mn": 3.37}, "their_moment_within_spheres_in_the_crystal_μB": {"Mn": 3.79}}, "structure": {"cell": {"a": 3.696, "b": 4.997, "c": 6.098}, "sites": [["Mn", "2a", 0, 0.2307, 0], ["As", "2a", 0, 0.4391, 0.3862], ["S", "2a", 0, 0.0742, 0.615]], "relaxed_in": "r²SCAN", "starting_structure": "a calculated one from the Alexandria database", "slab": {"atoms": 24, "thickness_A": 20.0, "surface_cell": {"a": 3.7, "b": 6.1, "gamma": 90.0}}}, "ground_state": {"method": "r²SCAN", "program": "dft", "energy_above_hull_meV_per_atom": 219, "magnetic_order": "antiferromagnetic"}, "notes_on_the_results": {"notes": ["Relaxing forms new As–S bonds of 2.44 Å in place of severed ones.", "It moves S atoms by up to 1.6 Å, so the values are of a face that has rearranged, and may no longer end as it was cut.", "The remaining notes are on the crystal's structure and ground state.", "The crystal's relaxation moved far from the starting structure.", "Another structure of this formula, one built by analogy with a form of CoAsS, in space group Pca2_1, lies 10 meV per atom below the crystal."]}, "run_times": {"this_property": ["The learned potential PET-OMat, first guess at the structure, which DFT may not use (12 atoms): 10 s on 4 vCPUs (AMD EPYC).", "The learned potential PET-OMat, screening and relaxations of candidate slabs, 3 runs (at most 96 atoms): from 54 s (1 face) to 3.8 min (13 faces) on 16 vCPUs (AMD EPYC), summing to 6.0 min.", "r²SCAN relaxation in a fixed cell, 3 runs (spin-polarised, cell with vacuum): from 41 s (24 atoms, 40 k-points, 5 steps) to 2.2 min (24 atoms, 60 k-points, 11 steps) on 16 vCPUs (AMD EPYC), summing to 5.1 min.", "r²SCAN single point, 6 runs (spin-polarised): from 26 s (12 atoms, 945 k-points) to 2.9 min (60 atoms, 45 k-points, cell with vacuum) on 16 vCPUs, summing to 6.6 min.", "Together these used 4.7 vCPU-hours.", "These runs were for 3 cuts of its faces together."]}}